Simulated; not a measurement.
{"formula": "C18H16IS8", "space_group": "P-1", "property": "plasma frequency and Fermi velocity", "method": {"name": "r²SCAN+rVV10", "program": "The DFT code and BoltzTraP2 26.3.1", "known_error": "In our tests on 28 metals, its plasma frequencies missed the measured ones by 13% in the median and were mostly too high, most of all in the magnets Fe and FeSn, at 1.7 and 2.6 times the measured."}, "notes": ["BoltzTraP2 interpolated the bands from 631 irreducible k-points. The sums over the Fermi surface are at 300 K, without spin–orbit coupling. The plasma frequency is Drude's, unscreened. All electrons are taken to have one mean free path λ, which isn't calculated. Correlations that make electrons heavier are left out."], "caution": "Some of these results are doubtful; see the notes after them.", "values": {"plasma_frequency_eV": 0.81, "rms_fermi_velocity_1e5_m_per_s": 1.58, "resistivity_times_mean_free_path_1e-16_ohm_m2": 126, "lowest_plasma_frequency_eV": 0.05, "highest_plasma_frequency_eV": 1.19, "resistivity_times_mean_free_path_along_best_axis_1e-16_ohm_m2": 63.6, "resistivity_times_mean_free_path_along_worst_axis_1e-16_ohm_m2": null}, "structure": {"cell": {"a": 6.308, "b": 7.231, "c": 12.479, "alpha": 76.57, "beta": 85.91, "gamma": 71.35}, "sites": [["C", "2i", 0.0727, 0.5635, 0.8093], ["C", "2i", 0.2115, 0.6199, 0.7128], ["C", "2i", 0.2439, 0.4827, 0.9059], ["C", "2i", 0.3557, 0.0891, 0.7541], ["C", "2i", 0.4011, 0.7289, 0.5322], ["C", "2i", 0.421, 0.5988, 0.7411], ["C", "2i", 0.4362, 0.9341, 0.2152], ["C", "2i", 0.448, 0.7996, 0.4243], ["C", "2i", 0.4622, 0.53, 0.8623], ["H", "2i", 0.0003, 0.4496, 0.7989], ["H", "2i", 0.0661, 0.3063, 0.1778], ["H", "2i", 0.1762, 0.5531, 0.9746], ["H", "2i", 0.2265, 0.0569, 0.8109], ["H", "2i", 0.2772, 0.3216, 0.9344], ["H", "2i", 0.3712, 0.9854, 0.1317], ["H", "2i", 0.3883, 0.6005, 0.1165], ["H", "2i", 0.4859, 0.6497, 0.8957], ["S", "2i", 0.1393, 0.7075, 0.5748], ["S", "2i", 0.2546, 0.8729, 0.3174], ["S", "2i", 0.2896, 0.179, 0.6165], ["S", "2i", 0.4, 0.3418, 0.3631], ["I", "1a", 0, 0, 0]], "relaxed_in": "r²SCAN+rVV10", "starting_structure": "a measured one from the Crystallography Open Database"}, "ground_state": {"method": "r²SCAN+rVV10", "program": "dft", "energy_above_hull_meV_per_atom": 189, "magnetic_order": "none"}, "notes_on_the_results": {"notes": ["The plasma frequency is 1.19 eV at 20° from [1−10], 0.74 at 12° from [110] and 0.05 normal to the ab plane, with a root mean square of 0.81. On their own k-mesh, these sums have 0.12 states per eV and atom at the Fermi level.", "The resistivity times λ is 63.6 × 10⁻¹⁶ Ω m² at 18° from [1−10], 123 at 10° from [110] and 25000 normal to the ab plane, with a harmonic mean of 126. A product of over 999 isn't given as a value, since it is only rough, and the k-mesh's noise can make it far too low.", "A plasma frequency under 0.2 eV may be mostly the k-mesh's noise.", "The remaining notes are on the crystal's structure and ground state.", "The ground state's Fermi level lies about 0.9 eV above a gap of about 0.6 eV, with 3 electrons between them for every 43 atoms, and about 0.3 eV below a gap of about 1.4 eV, with 1 hole between them for every 43 atoms."]}, "run_times": {"this_property": ["r²SCAN+rVV10 single point with band energies, 5 runs (43 atoms, 100 k-points): from 25 s (bands at 86 k-points) to 49 s (bands at 320 k-points) on 16 vCPUs (AMD EPYC), summing to 3.4 min.", "BoltzTraP2, band interpolation and Boltzmann transport, 3 runs (43 atoms, 2 bands): from 3 s (86 irreducible k-points) to 3 s (631 irreducible k-points) on 4 vCPUs (AMD EPYC), summing to 9 s.", "Together these used 54 vCPU-minutes."]}}